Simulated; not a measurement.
{"formula": "Ni6Zn5Si", "space_group": "Immm", "property": "Bader charges", "method": {"name": "r²SCAN, with Bader's analysis of the density", "program": "our DFT code", "known_error": "In our tests on over 100 crystals, our DFT code's and VASP's mean charges of an element differed by 0.01 e in the median, and by about 0.3 e at most, in perchlorates, where our DFT code's match a calculation with all the electrons."}, "notes": ["A Bader charge is not an oxidation state: in a salt it's usually smaller, and in an alloy it also counts how the atoms share the space.", "Our own script averages the atoms' charges, and gives any maximum of the density on a bond between two like atoms of a non-metal or metalloid to those atoms.", "Electrons between the atoms, as in an electride, count as an atom's unless the density has a maximum there."], "values": {"mean_charges_e": {"Ni": -0.27, "Zn": 0.26, "Si": 0.37}, "mean_basin_volumes_Å3": {"Ni": 11.8, "Zn": 11.1, "Si": 11.1}}, "structure": {"cell": {"a": 3.785, "b": 6.46, "c": 11.237}, "sites": [["Ni", "4g", 0, 0.2799, 0], ["Ni", "8l", 0, 0.2354, 0.3389], ["Zn", "2b", 0, 0.5, 0.5], ["Zn", "4i", 0, 0, 0.1588], ["Zn", "4j", 0.5, 0, 0.3197], ["Si", "2c", 0.5, 0.5, 0]], "relaxed_in": "r²SCAN", "starting_structure": "a calculated one from the Alexandria database"}, "ground_state": {"method": "r²SCAN", "program": "our DFT code", "energy_above_hull_meV_per_atom": 0, "magnetic_order": "none"}, "run_times": {"this_property": ["Our DFT code, r²SCAN single point with Bader charges (12 atoms, 800 k-points): 23 s on 16 vCPUs (AMD EPYC)."]}}